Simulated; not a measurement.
{"what": "the O 1s and Si 2p XPS lines at a defect", "defect": "interstitial H", "place": "0.6 Å into the Si₀.₇₅Ge₀.₂₅ from interface 2, strained Si₀.₇₅Ge₀.₂₅(110) under SiO₂", "stack": "SiO₂ on strained Si₀.₇₅Ge₀.₂₅(110)", "series": ["XPS lines: interstitial H in a stack of SiO₂ on strained Si₀.₇₅Ge₀.₂₅(110), by its depth at interface 2, strained Si₀.₇₅Ge₀.₂₅(110) under SiO₂"], "model": "The clean cell has 231 atoms and is 10.9 × 11.5 Å in the plane. It repeats 19 Å of Si₀.₇₅Ge₀.₂₅ and 12 Å of amorphous SiO₂, with no vacuum. In the plane the Si₀.₇₅Ge₀.₂₅ has r²SCAN's lattice constant of Si (a = 5.444 Å). The alloy has its share of Ge in each plane, at random, but its atoms that bond to the film's anions are all Si, and so are those that bear H. Its band edges are those of a 16-atom cell, which in r²SCAN lay within 0.06 eV (about 10% of the gap) of the mean of six random 64-atom ones. The film is one small, fully bonded network of about 2.3 g/cm³, which stands in for the glass. The channel's atoms with one, two and three bonds to O number 10, 1 and 0 at interface 1, and 10, 0 and 0 at interface 2. The cell has the bonds of a model of SiO₂ on Si(110). That is one of 48 networks that were annealed by switching bonds under a model of springs, with six H atoms on chosen sorts of site. The learned potential PET-MAD relaxed the lowest, and r²SCAN chose among eight for a low energy, a clean gap, a small field in the channel and a usual density. The cell was aged until 47 anneals and pushes with PET-MAD proposed nothing that r²SCAN put 0.01 eV lower. r²SCAN then relaxed its atoms and its period. A real interface has many local structures, and this is only one.", "method": "XPS binding energies by ΔSCF in VASP 6.6.1, with plane waves to 420 eV and PAW potentials, in the screened hybrid HSE06, the meta-GGA r²SCAN and the GGA PBEsol, each self-consistent. A binding energy is the total energy with one core electron taken from one atom, less the ground state's, with the atoms held. The valence electrons relax about the hole. The hole is spherical and has no spin, and the other core electrons are frozen, so there are no multiplets, spin–orbit splittings, satellites or widths. The structures were relaxed beforehand in our DFT code's HSE06. The runs have the one k-point (¼, ¼, ¼). The electron leaves the cell, and the hole's periodic images are removed by this study's own solution of Komsa and Pasquarello's model, with the layers' calculated optical permittivities. That leaves a lone hole at its nearest interface, with the thick layer on each side going on for ever, and with any layer of under 8.5 Å between them as it is. No layer has free carriers. The defect has the lowest form that a search found near its site, from starts that were built by rule or proposed by learned potentials. It's named as it was built, and its bonds show what it became. Only a few of the added and near atoms have a hole. Most near ones were picked for a bond to an added atom or for the largest change of their potential in our DFT code, so they aren't typical. Each charge has the spin that a search for lower electronic states found in our DFT code, and keeps it with the hole. Of the charges that stayed at the defect, those given are up to three that HSE06 has lowest as the Fermi level crosses the gap of Si₀.₇₅Ge₀.₂₅, with the one at its top, and the neutral one of a bare O vacancy. None under −4 was tried, and those over +4 only for some impurities and added protons. The defect's own images are removed by that model too, with static permittivities, and its cell is lined up with the clean stack at the far atoms. The PAW files are Ge_d_GW, H, O and Si_GW. VASP's warning from BRMIX comes once, as a charged cell's run starts from neutral atoms' densities, and is harmless there. Where mixing didn't settle, a run went on by direct minimisation, and any error from FEXCP is that first try's.", "known_errors": "Against measurements, this study's HSE06 values (r²SCAN's at metals) were off on average by 0.32 eV (28.4%) in 55 shifts of atoms at interfaces or defects (with the right sign in 50 of the 51 of 0.3 eV or more), 0.33 eV (12.1%) in 16 shifts between layers (with the right sign in 16 of the 16 of 0.3 eV or more) and 0.42 eV (42% of a typical shift of 1 eV) in 38 lines counted from another element's or from a metal's Fermi level. Our marks are 25% with nine right signs in ten for each of the first two groups, and 0.5 eV for the third. By those, the first misses. Without GeO₂'s values, whose miss led us to change Ge's PAW file, the first group was 0.29 eV (26.6%) off, and the first misses. 49 more measured values have no calculated one. A measured peak's assignment to a bonding is itself often inferred, and some were measured on another shell, as Ga's and Ge's 3d. Of the shifts in the first two groups, O's 12 were 0.50 eV (32.1%) off; Si's 36 were 0.20 eV (10.8%) off. As a test of the frozen core, HSE06's shifts between gas molecules were set against all-electron ΔSCF in PySCF: O 1s was, on average over 15 shifts, 0.02 eV (1%) off; Si 2p was, on average over 5 shifts, 0.26 eV (12%) too large. In r²SCAN, a cell of twice the area moved six shifts in three clean stacks by up to 0.04 eV (4% of a shift of 1 eV), and a 4 × 4 mesh of k-points by up to 0.01. A shift between two layers includes this model's interface dipole. Its error can only be judged from the band offsets, which have the functional's own error too. Over this study's defects the size checks average 0.02, 0.03 and 0.07 eV at charges 0, ±1 and ±2 (about 9, 3 and 6% of the initial-state changes), though far-reaching forms have none. At ±3 and ±4, where few have one, the correction for the defect's images averages 0.4 eV (25%). No higher charge has one, so those are the least sure. ", "conventions": "A shift is positive where the binding energy is higher, and counts from a layer's mean line in the clean stack: O 1s from that of the amorphous SiO₂ and Si 2p from that of the Si₀.₇₅Ge₀.₂₅. A mean line is that of the layer's regular inner atoms, with their mean initial state and the mean screening of up to three of them. A shift's initial-state part is that of the core's Kohn–Sham level in the ground state, and its final-state part is the rest, which comes from how the hole is screened. Each binding energy is calculated as a difference from the same line in a gas, and put on an absolute scale by the measured O 1s at 539.9 eV in H₂O (as given in Huang, J. Chem. Theory Comput., 20, 7990, 2024) and Si 2p at 107.3 eV in SiH₄ (as given in Ozaki, arXiv:1607.05544, 2016). A shift uses no measured value. The valence edge of Si₀.₇₅Ge₀.₂₅ is its bulk's, at the layer's middle in the clean stack, in each functional's own bands, and a crystal's includes spin–orbit coupling. Its distance from this cell's last filled level is our DFT code's, with r²SCAN's for PBEsol. A measurement from the Fermi level is higher by that level's height over the edge. An IAO charge is an atom's charge in our DFT code's intrinsic atomic orbitals, in HSE06, without the hole. Atoms keep their numbers in the clean stack. A depth counts from the plane that divides two layers, which an interface's own atoms can lie on either side of. Both interfaces are strained Si₀.₇₅Ge₀.₂₅(110) under SiO₂. Added atoms follow the last. A change is an atom's binding energy with the defect, less its own in the clean stack. Places in Å count from the defect's centre, with z across the layers. A size check is what a cell of twice the area, relaxed again, would add to a line's initial-state part, going by the potential at that atom in our DFT code's HSE06. The values don't include it.", "mean_lines_of_the_clean_stack": [{"line": "Si 2p", "layer": "Si₀.₇₅Ge₀.₂₅", "inner_atoms": 54, "of_which_a_hole_counts_in_the_mean": 1, "shift_eV": "the zero", "Si 2p binding energy from the valence edge of Si₀.₇₅Ge₀.₂₅, eV": {"HSE06": 99.41, "r²SCAN": 99.53, "PBEsol": 99.83}, "standard_deviation_of_their_initial_state_shifts_in_PBEsol_eV": 0.06, "slope_of_the_layer's_initial_state_shifts_along_z_in_PBEsol_eV_per_nm": 0.01, "part of the line that is screening by the other layers, in the continuum model, eV": 0.02}, {"line": "Si 2p", "layer": "amorphous SiO₂", "inner_atoms": 17, "of_which_a_hole_counts_in_the_mean": 3, "shift_eV": {"HSE06": 3.91, "r²SCAN": 4.02, "PBEsol": 3.64}, "Si 2p binding energy from the valence edge of Si₀.₇₅Ge₀.₂₅, eV": {"HSE06": 103.31, "r²SCAN": 103.55, "PBEsol": 103.47}, "standard_deviation_of_their_initial_state_shifts_in_PBEsol_eV": 0.13, "slope_of_the_layer's_initial_state_shifts_along_z_in_PBEsol_eV_per_nm": 0.03, "part of the line that is screening by the other layers, in the continuum model, eV": -0.26}, {"line": "O 1s", "layer": "amorphous SiO₂", "inner_atoms": 34, "of_which_a_hole_counts_in_the_mean": 3, "shift_eV": "the zero", "O 1s binding energy from the valence edge of Si₀.₇₅Ge₀.₂₅, eV": {"HSE06": 532.33, "r²SCAN": 532.63, "PBEsol": 532.78}, "standard_deviation_of_their_initial_state_shifts_in_PBEsol_eV": 0.12, "slope_of_the_layer's_initial_state_shifts_along_z_in_PBEsol_eV_per_nm": 0.03, "part of the line that is screening by the other layers, in the continuum model, eV": -0.22}], "the_same_atoms_in_the_clean_stack": [{"atom": "O231", "place": "0.9 Å into the amorphous SiO₂ from interface 2", "bonds_angstrom": {"Si145": 1.63, "Si5": 1.668}, "bond_angles_degrees": [127], "iao_charge": -0.9, "O 1s shift, eV": {"HSE06": -1.03, "r²SCAN": -1.04, "PBEsol": -1.05}, "parts_of_PBEsol's_shift_eV": {"initial_state": 0.03, "final_state": -1.08}}, {"atom": "Si5", "place": "0.7 Å into the Si₀.₇₅Ge₀.₂₅ from interface 2", "bonds_angstrom": {"O231": 1.668, "Si2": 2.343, "Si6": 2.351, "Si16": 2.395}, "iao_charge": 0.52, "Si 2p shift, eV": {"HSE06": 0.84, "r²SCAN": 0.84, "PBEsol": 0.73}, "parts_of_PBEsol's_shift_eV": {"initial_state": 0.35, "final_state": 0.38}}, {"atom": "Si145", "place": "2.3 Å into the amorphous SiO₂ from interface 2", "bonds_angstrom": {"O185": 1.599, "O218": 1.607, "O164": 1.621, "O231": 1.63}, "iao_charge": 1.82, "Si 2p shift, eV": {"HSE06": 3.44, "r²SCAN": 3.54, "PBEsol": 3.16}, "parts_of_PBEsol's_shift_eV": {"initial_state": 1.16, "final_state": 2.0}}], "with_the_defect": [{"charge": "+1", "net_spin_moment_mu_B": 0, "Fermi levels at which our DFT code's HSE06 has it lowest of the charges that stayed at the defect, in eV over the valence edge of Si₀.₇₅Ge₀.₂₅ where that layer comes nearest, in a gap of 0.9 eV": [0.0, 0.6], "place": "1.2 Å into the amorphous SiO₂ from interface 2", "new_bonds_angstrom": {"O231–H232": 0.97}, "atoms_with_a_hole": [{"atom": "O231", "which": "bonded to the added H", "place": "1.0 Å into the amorphous SiO₂ from interface 2", "bonds_angstrom": {"H232": 0.973, "Si145": 1.742, "Si5": 1.869}, "bond_angles_degrees": [116, 121, 123], "iao_charge": -0.73, "O 1s shift, eV": {"HSE06": 2.39, "r²SCAN": 2.26, "PBEsol": 2.01}, "parts_of_PBEsol's_shift_eV": {"initial_state": 2.91, "final_state": -0.9}, "change_eV": {"HSE06": 3.41, "r²SCAN": 3.3, "PBEsol": 3.05}, "parts_of_PBEsol's_change_eV": {"initial_state": 2.88, "final_state": 0.17}, "size_check_eV": 0.04}, {"atom": "Si5", "which": "2.5 Å from the defect's centre", "place": "0.8 Å into the Si₀.₇₅Ge₀.₂₅ from interface 2", "bonds_angstrom": {"O231": 1.869, "Si2": 2.34, "Si6": 2.354, "Si16": 2.377}, "iao_charge": 0.35, "Si 2p shift, eV": {"HSE06": 1.68, "r²SCAN": 1.55, "PBEsol": 1.35}, "parts_of_PBEsol's_shift_eV": {"initial_state": 1.24, "final_state": 0.11}, "change_eV": {"HSE06": 0.84, "r²SCAN": 0.71, "PBEsol": 0.62}, "parts_of_PBEsol's_change_eV": {"initial_state": 0.89, "final_state": -0.27}, "size_check_eV": 0.04}, {"atom": "Si145", "which": "2.3 Å from the defect's centre", "place": "2.3 Å into the amorphous SiO₂ from interface 2", "bonds_angstrom": {"O185": 1.574, "O218": 1.578, "O164": 1.599, "O231": 1.742}, "iao_charge": 1.84, "Si 2p shift, eV": {"HSE06": 4.84, "r²SCAN": 4.88, "PBEsol": 4.39}, "parts_of_PBEsol's_shift_eV": {"initial_state": 2.4, "final_state": 1.99}, "change_eV": {"HSE06": 1.4, "r²SCAN": 1.34, "PBEsol": 1.23}, "parts_of_PBEsol's_change_eV": {"initial_state": 1.24, "final_state": -0.01}, "size_check_eV": 0.05}], "near_atoms_angstrom": {"H232": [0.0, 0.0, 0.0], "O231": [-0.87, 0.39, 0.21], "Si145": [-1.82, 0.9, -1.16], "O213": [1.2, 1.1, -1.84], "Si5": [-1.47, 0.5, 1.97], "O212": [0.62, -1.96, -1.48], "O216": [2.25, -1.14, 0.35], "O164": [-1.11, 0.3, -2.47], "Si152": [2.19, -1.91, -1.09], "O188": [-0.42, -3.1, 0.61], "O221": [2.18, 2.34, 0.3], "O185": [-1.81, 2.47, -1.1], "Si149": [0.24, 0.96, -3.15], "Si143": [-0.31, -3.21, -0.99], "Si148": [2.43, 1.99, -1.26], "O218": [-3.28, 0.36, -0.92], "Si6": [-2.76, -1.47, 2.06]}, "PBEsol's initial-state changes of the near atoms' lines, with no hole, eV": {"O231 1s": 2.88, "Si145 2p": 1.24, "O213 1s": 0.7, "Si5 2p": 0.89, "O212 1s": 0.6, "O216 1s": 0.55, "O164 1s": 0.96, "Si152 2p": 0.48, "O188 1s": 0.39, "O221 1s": 0.38, "O185 1s": 0.86, "Si149 2p": 0.66, "Si143 2p": 0.4, "Si148 2p": 0.42, "O218 1s": 0.88, "Si6 2p": 0.47}}, {"charge": "−1", "net_spin_moment_mu_B": 0, "Fermi levels at which our DFT code's HSE06 has it lowest of the charges that stayed at the defect, in eV over the valence edge of Si₀.₇₅Ge₀.₂₅ where that layer comes nearest, in a gap of 0.9 eV": [0.6, 0.9], "place": "0.1 Å into the Si₀.₇₅Ge₀.₂₅ from interface 2", "new_bonds_angstrom": {"Si5–H232": 1.52}, "atoms_with_a_hole": [{"atom": "O231", "which": "2.3 Å from the defect's centre", "place": "1.2 Å into the amorphous SiO₂ from interface 2", "bonds_angstrom": {"Si145": 1.591, "Si5": 1.72}, "bond_angles_degrees": [133], "iao_charge": -0.95, "O 1s shift, eV": {"HSE06": -2.34, "r²SCAN": -2.3, "PBEsol": -2.16}, "parts_of_PBEsol's_shift_eV": {"initial_state": -1.07, "final_state": -1.09}, "change_eV": {"HSE06": -1.31, "r²SCAN": -1.26, "PBEsol": -1.11}, "parts_of_PBEsol's_change_eV": {"initial_state": -1.1, "final_state": -0.01}, "size_check_eV": 0.0}, {"atom": "Si5", "which": "bonded to the added H", "place": "0.4 Å into the Si₀.₇₅Ge₀.₂₅ from interface 2", "bonds_angstrom": {"H232": 1.515, "O231": 1.72, "Si2": 2.356, "Si6": 2.409, "Si16": 2.453}, "iao_charge": 0.48, "Si 2p shift, eV": {"HSE06": -0.08, "r²SCAN": -0.04, "PBEsol": -0.08}, "parts_of_PBEsol's_shift_eV": {"initial_state": -0.48, "final_state": 0.4}, "change_eV": {"HSE06": -0.91, "r²SCAN": -0.88, "PBEsol": -0.81}, "parts_of_PBEsol's_change_eV": {"initial_state": -0.82, "final_state": 0.01}, "size_check_eV": -0.03}, {"atom": "Si145", "which": "3.4 Å from the defect's centre", "place": "2.5 Å into the amorphous SiO₂ from interface 2", "bonds_angstrom": {"O231": 1.591, "O185": 1.608, "O218": 1.619, "O164": 1.633}, "iao_charge": 1.81, "Si 2p shift, eV": {"HSE06": 2.68, "r²SCAN": 2.81, "PBEsol": 2.51}, "parts_of_PBEsol's_shift_eV": {"initial_state": 0.54, "final_state": 1.97}, "change_eV": {"HSE06": -0.76, "r²SCAN": -0.73, "PBEsol": -0.65}, "parts_of_PBEsol's_change_eV": {"initial_state": -0.62, "final_state": -0.03}, "size_check_eV": -0.01}], "near_atoms_angstrom": {"H232": [0.0, 0.0, 0.0], "Si5": [-1.37, -0.57, 0.31], "O231": [-1.54, -1.01, -1.35], "O221": [1.95, 1.26, -1.03], "Si16": [-0.23, -0.6, 2.48], "Si23": [1.25, 1.28, 2.37], "Si1": [2.73, 1.3, 0.45], "Si2": [-2.8, 1.26, 0.72], "O216": [2.03, -2.34, -0.97], "O213": [0.85, -0.05, -3.15], "Si148": [2.1, 0.81, -2.56], "Si145": [-2.25, -0.32, -2.59], "O185": [-2.16, 1.29, -2.51], "Si13": [1.24, -2.45, 2.43], "O198": [-1.21, 3.31, -1.1], "Si10": [-1.65, 3.27, 0.52], "Si4": [2.73, -2.46, 0.53]}, "PBEsol's initial-state changes of the near atoms' lines, with no hole, eV": {"Si5 2p": -0.82, "O231 1s": -1.1, "O221 1s": -0.29, "Si16 2p": -0.84, "Si23 2p": -0.37, "Si1 2p": -0.23, "Si2 2p": -0.4, "O216 1s": -0.25, "O213 1s": -0.23, "Si148 2p": -0.21, "Si145 2p": -0.62, "O185 1s": -0.33, "Si13 2p": -0.34, "O198 1s": -0.3, "Si10 2p": -0.33, "Si4 2p": -0.2}}], "agreement_of_the_functionals_on_the_changes": {"margin": 0.1, "all methods": {"on_each_atom's_sign": {"agree": 6, "disagree": 0}, "on_each_pair's_order": {"agree": 15, "disagree": 0}}, "r²SCAN against HSE06": {"on_each_atom's_sign": {"agree": 6, "disagree": 0}, "on_each_pair's_order": {"agree": 15, "disagree": 0}, "mean_difference": -0.0317, "mean_absolute_difference_as_percent_of_the_mean_size": 4.8, "mean_absolute_difference_in_changes_between_atoms_as_percent_of_their_mean_size": 4.4}, "PBEsol against HSE06": {"on_each_atom's_sign": {"agree": 6, "disagree": 0}, "on_each_pair's_order": {"agree": 15, "disagree": 0}, "mean_difference": -0.0567, "mean_absolute_difference_as_percent_of_the_mean_size": 13.4, "mean_absolute_difference_in_changes_between_atoms_as_percent_of_their_mean_size": 12.6}}, "median minutes for one hole on 32 CPUs, with each functional starting from the last one's orbitals": {"PBEsol": 3.8, "r²SCAN": 4.8, "HSE06": 23.9}, "run_times": ["single points of the ground state in VASP, in PBEsol, then r²SCAN, then HSE06, 3 runs (231 to 232 atoms): 1,944 to 2,779 s each on 32 vCPUs (AMD EPYC, Intel Xeon).", "single points with a core hole in VASP, in PBEsol, then r²SCAN, then HSE06, 16 runs (231 to 232 atoms): 1,481 to 3,127 s each on 32 vCPUs (AMD EPYC, Intel Xeon)."]}